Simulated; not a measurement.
{"formula": "BaRhGa6", "space_group": "P4/mmm", "property": "plasma frequency and Fermi velocity", "method": {"name": "r²SCAN", "program": "The DFT code and BoltzTraP2 26.3.1", "known_error": "In our tests on 28 metals, its plasma frequencies missed the measured ones by 13% in the median and were mostly too high, most of all in the magnets Fe and FeSn, at 1.7 and 2.6 times the measured."}, "notes": ["BoltzTraP2 interpolated the bands from 324 irreducible k-points. The sums over the Fermi surface are at 300 K, without spin–orbit coupling. The plasma frequency is Drude's, unscreened. All electrons are taken to have one mean free path λ, which isn't calculated. Correlations that make electrons heavier are left out."], "values": {"plasma_frequency_eV": 4.91, "rms_fermi_velocity_1e5_m_per_s": 6.89, "resistivity_times_mean_free_path_1e-16_ohm_m2": 15.4, "lowest_plasma_frequency_eV": 3.51, "highest_plasma_frequency_eV": 5.48, "resistivity_times_mean_free_path_along_best_axis_1e-16_ohm_m2": 12.5, "resistivity_times_mean_free_path_along_worst_axis_1e-16_ohm_m2": 28.7}, "structure": {"cell": {"a": 4.397, "c": 8.224}, "sites": [["Ba", "1a", 0, 0, 0], ["Rh", "1b", 0, 0, 0.5], ["Ga", "2h", 0.5, 0.5, 0.1565], ["Ga", "4i", 0, 0.5, 0.3383]], "relaxed_in": "r²SCAN", "starting_structure": "a calculated one from the Alexandria database"}, "ground_state": {"method": "r²SCAN", "program": "dft", "energy_above_hull_meV_per_atom": 33, "magnetic_order": "none"}, "notes_on_the_results": {"notes": ["The plasma frequency is 5.48 eV in the ab plane and 3.51 along c, with a root mean square of 4.91. On their own k-mesh, these sums have 0.39 states per eV and atom at the Fermi level.", "The resistivity times λ is 12.5 × 10⁻¹⁶ Ω m² in the ab plane and 28.7 along c, with a harmonic mean of 15.4."]}, "run_times": {"this_property": ["r²SCAN single point with band energies, 2 runs (8 atoms, 294 k-points): 16 s (bands at 60 k-points) and 17 s (bands at 135 k-points) on 4 vCPUs (AMD EPYC).", "r²SCAN single point with band energies, 3 runs (8 atoms, 294 k-points): from 8 s (bands at 324 k-points) to 12 s (bands at 320 k-points) on 16 vCPUs (AMD EPYC), summing to 30 s.", "BoltzTraP2, band interpolation and Boltzmann transport, 3 runs (8 atoms, 4 bands): from 5 s (60 irreducible k-points) to 5 s (324 irreducible k-points) on 4 vCPUs (AMD EPYC), summing to 15 s.", "Together these used 11 vCPU-minutes."]}}